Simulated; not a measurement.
{"step": "RuH2(PF3)2* → RuH(PF3)2* + H*", "face": "Ru(0001)", "about": "Part of a network of reactions for the thermal atomic layer deposition of Ru on itself. The slab was cut from the crystal at rev-vdW-DF2's lattice (a = 2.711, c = 4.276 Å), and is 6.4 Å thick, with its lowest 50% of atoms held. In rev-vdW-DF2's tests of this slab with Cl, CO and an adatom, a finer k-mesh than the energies' moved an energy of adsorption by up to 0.01 eV (0.5%), a wider cell (where the site was the same) by 0.01 eV (0.6%), and more held layers by 0.07 eV (3.3%), where the percentages are of those energies' mean size.", "method": "Plane-wave PAW DFT in our DFT code. rev-vdW-DF2 made the structures and vibrations, from starts that learned potentials proposed, and r²SCAN+rVV10, optB88-vdW and RPBE are single points on those structures. optB88-vdW is close kin to rev-vdW-DF2, so their agreement shows little, and RPBE has no dispersion, so it binds large fragments too weakly. A star marks what is adsorbed. Each fragment is alone in its cell on a clean face, where a film that grows is crowded and rough. Energies are electronic, with no zero-point energy unless they say so. The slab is Ru64, with its lowest 32 atoms held, in a cell of 1.02 nm² by 25 Å, with a dipole correction. Its k-mesh is 2×2 shifted for structures and 3×3 shifted for energies, which are extrapolated from a Gaussian smearing of 0.2 eV. Each energy had a search for lower electronic states. rev-vdW-DF2's also tested for a magnet, and the other methods have spin only where it found one. Wavenumbers are with the slab held still, so by the reduced mass the stretch of a bond to one of its atoms is too low, by up to about half where that atom is much the lighter. Reactants and products are each at their lowest found, and apart, from runs that aren't among those timed here. Atoms count as bonded within 1.22 times the sum of their covalent radii plus 0.1 Å, and hollows of different stacking aren't told apart.", "search": "The learned potential PET-MAD began 18 scans and 40 guesses with the bonds half made, and refined the lowest, which it also tried at 24 other places. Another learned potential climbed from 32 copies of the lowest tops. DFT tried 4 of the lowest paths, and a lower one may exist. Moves between sites and conformers are taken to be faster than the step. One calculator jumped between all these structures, which is the likely cause of any warning on its trajectory's energy.", "known_errors": ["Against 15 barriers of small molecules on Ru, Rh, Ir and NiAl, derived from measurements (three are those of functionals that match molecular beams, one of them RPBE), the mean absolute error was 0.41 eV (46% of the mean size) in rev-vdW-DF2, 0.50 (55%) in r²SCAN+rVV10, 0.35 (39%) in optB88-vdW and 0.16 (18%) in RPBE. On average rev-vdW-DF2 put the 7 from the gas 0.56 eV (77%) too low, the 5 splittings on the surface 0.29 eV (31%) too low and the 3 recombinations 0.28 eV (22%) too high. In rev-vdW-DF2, 29 differences between them of over 0.2 eV (0.87 on average) were 58% off, and 86% had the right sign. So rev-vdW-DF2 missed our pass mark (0.2 eV and 25%, with differences under 50% off and 85% right in sign). RPBE met it. Trends between faces are barely tested. No measured case had a halogen, a precursor or a large ligand, or was on Mo or a silicide.", "In all 26 whole reactions that were checked against tabulated enthalpies (of metal halides, carbonyls and RuO₄), all four methods put the way from the gaseous precursor to the film too far uphill, by a mean 1.6 to 1.9 eV a molecule (47% to 57% of the mean size). Their spread doesn't show this error, and how it's shared among the steps is unknown.", "A random 162 steps were searched again on PET-MAD alone, about three times as hard and from another seed. In rev-vdW-DF2 its top was over 0.1 eV lower (about 14% of a typical barrier) in 24, and that much higher in 11. Only 10 of the lower ones were converged saddles that lead to the products, and those were at most 0.5 eV lower.", "As a test of the program alone, VASP made r²SCAN+rVV10 single points on the same structures for 1099 steps of smaller fragments without spin. Its barriers differed from our DFT code's by a mean 0.004 eV (0.6% of their mean size), and by at most 0.03."], "outcome": "The top is a saddle that was converged on DFT's forces, with a negative curvature along its mode. DFT relaxations from its two sides gave the structures before and after it. Those could stop at 0.05 eV/Å, so either may be a shelf and no true minimum.", "top_above_the_reactants_eV": {"rev-vdW-DF2": 0.15, "r²SCAN+rVV10": 0.16, "optB88-vdW": 0.18, "RPBE": 0.13, "range": "0.05 eV, 32% of their mean size (0.03 eV without RPBE)"}, "reaction_energy_eV": {"r²SCAN+rVV10": -0.05, "optB88-vdW": -0.01, "RPBE": -0.06, "signs": "too near zero to tell"}, "rates": {"about": "By transition-state theory, at kT/h over the highest in free energy of the top and the two sides, with no tunnelling, diffusion or count of equivalent paths. Where two fragments meet, a constant is per site, and is to be multiplied by both coverages. The adsorbate's atoms vibrate harmonically on a rigid slab, with imaginary modes and those under 50 cm⁻¹ raised to that, which understates the entropy of what is loosely bound.", "°C": [200, 300, 400], "forward": {"rev-vdW-DF2_zero_point_change_to_the_top_eV": -0.06, "rev-vdW-DF2_prefactor_over_the_top_at_300_°C_per_s": "1.0e+13", "log10_rate_constant_per_s": {"rev-vdW-DF2": [12.0, 12.2, 12.4], "r²SCAN+rVV10": [11.9, 12.1, 12.3], "optB88-vdW": [11.7, 12.0, 12.2], "RPBE": [12.2, 12.4, 12.5], "range": [0.5, 0.4, 0.3], "range_without_RPBE": [0.3, 0.2, 0.2]}}, "backward": {"rev-vdW-DF2_zero_point_change_to_the_top_eV": 0.01, "rev-vdW-DF2_prefactor_over_the_top_at_300_°C_per_s": "4.9e+12", "log10_rate_constant_per_s": {"rev-vdW-DF2": [10.2, 10.6, 11.0], "r²SCAN+rVV10": [10.3, 10.7, 11.0], "optB88-vdW": [10.5, 10.9, 11.2], "RPBE": [10.5, 10.9, 11.2], "range": [0.3, 0.3, 0.2], "range_without_RPBE": [0.3, 0.3, 0.2]}}}, "in_rev-vdW-DF2": {"apart": {"RuH2(PF3)2*": "Ru to 3 Ru; P to 1 Ru; H to 1 Ru (×2)", "RuH(PF3)2*": "Ru to 3 Ru; P to 1 Ru; H to 2 Ru", "H*": "H to 3 Ru"}, "along_the_path": {"before": {"eV_against_the_top_on_the_structures_mesh": -0.15, "parting_Ru1–H11_Å": 1.85, "bonded": "Ru to 3 Ru; P to 1 Ru; H to 1 Ru (×2)"}, "top": {"eV_against_the_top_on_the_structures_mesh": 0.0, "parting_Ru1–H11_Å": 2.55, "bonded": "Ru to 3 Ru; P to 1 Ru; H to 1 Ru; H to 2 Ru"}, "after": {"eV_against_the_top_on_the_structures_mesh": -0.05, "parting_Ru1–H11_Å": 3.12, "bonded": "Ru to 3 Ru; P to 1 Ru; H to 1 Ru; H to 3 Ru"}}, "at_the_top": {"bonds_to_the_slab_Å": {"Ru1–Ru(s)": [2.48, 2.61, 2.74], "P3–Ru(s)": [2.17], "H10–Ru(s)": [1.88], "H11–Ru(s)": [1.77, 1.93]}, "own_bonds_Å": {"Ru1–F2": 2.36, "F2–P3": 1.66, "P3–F4": 1.58, "P3–F5": 1.58, "Ru1–P7": 2.17, "F6–P7": 1.59, "P7–F8": 1.58, "P7–F9": 1.59, "Ru1–H10": 1.67}, "bader_charge_e": -0.37, "bader_charges_e": {"Ru1": 0.22, "F2": -0.79, "P3": 2.22, "F4": -0.8, "F5": -0.8, "F6": -0.81, "P7": 2.36, "F8": -0.8, "F9": -0.79}, "work_function_eV": {"clean": 5.3, "with_it": 5.35}, "d_band_centre_of_the_bonded_atoms_when_clean_eV": -1.46, "largest_move_of_a_slab_atom_Å": 0.12, "wavenumbers_cm-1": "348i 28 28 33 39 53 60 81 120 142 186 190 201 208 217 260 333 342 350 354 484 493 497 607 645 781 795 802 812 823 968 1326 1606", "structure_Å": "Ru1 0.00 0.00 2.07; F2 0.47 -2.02 3.18; P3 0.20 -3.38 2.28; F4 1.23 -4.27 3.09; F5 -1.09 -3.81 3.09; F6 -2.67 1.60 3.03; P7 -1.68 0.40 3.38; F8 -2.78 -0.72 3.62; F9 -1.46 0.78 4.91; H10 0.01 1.66 1.90; H11 2.41 0.16 1.27; Ru(s) -1.20 -0.83 0.06; Ru(s) 1.63 -0.84 0.03; Ru(s) 0.19 1.61 0.03; Ru(s) 0.21 -3.20 0.11; Ru(s) 2.94 1.54 0.02"}}, "doubts": ["Some of these results are doubtful; see the notes after them."], "notes_on_the_results": {"doubts": ["RuH2(PF3)2* has a ligand that touches its Ru only by another atom than the usual P, which is 3.42 Å away.", "RuH(PF3)2* has a ligand that touches its Ru only by another atom than the usual P, which is 3.49 Å away.", "RuH(PF3)2* is 0.12 eV higher in rev-vdW-DF2 in the lowest pose found with no bond past the usual limit."]}, "run_times": ["a search for a fragment's poses with the learned potential PET-MAD (75 atoms): 726 s on 16 vCPUs (AMD EPYC).", "a search for a step's saddles with the learned potential PET-MAD (75 atoms): 1,330 s on 16 vCPUs (AMD EPYC).", "rev-vdW-DF2 search for a saddle and its ends in our DFT code, with the learned potential PET-MAD choosing the steps, 2 runs (75 atoms): 555 to 962 s each on 16 vCPUs (AMD EPYC).", "rev-vdW-DF2 relaxation of a slab in our DFT code (64 atoms): 29 s on 16 vCPUs (AMD EPYC).", "rev-vdW-DF2 single point on a slab in our DFT code, with a search for lower electronic states, 3 runs (64 to 75 atoms): 18 to 549 s each on 16 vCPUs (AMD EPYC).", "r²SCAN+rVV10 single point on a slab in our DFT code, with a search for lower electronic states, 2 runs (64 to 75 atoms): 115 to 293 s each on 16 vCPUs (AMD EPYC, Intel Xeon).", "optB88-vdW single point on a slab in our DFT code, with a search for lower electronic states, 2 runs (64 to 75 atoms): 35 to 50 s each on 16 vCPUs (AMD EPYC).", "RPBE single point on a slab in our DFT code, with a search for lower electronic states, 2 runs (64 to 75 atoms): 31 to 71 s each on 16 vCPUs (AMD EPYC).", "searches for saddles and their ends with a learned potential, and not DFT (75 atoms): 19 s on one shared H100.", "rev-vdW-DF2 force constants of an adsorbate by finite differences in our DFT code, 2 runs (75 atoms): 516 to 723 s each on 16 vCPUs (AMD EPYC)."]}